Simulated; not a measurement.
{"formula": "KOs2O6", "space_group": "Fd-3m", "property": "sound speeds, the Debye temperature, and rough estimates of the thermal conductivity", "method": {"name": "Christoffel's equation for sound, starting from the crystal as relaxed in revTPSS", "program": "VASP 6.6.1", "run_in": "revTPSS", "by_quantity": ["Debye temperature, longitudinal speed of sound, transverse speed of sound: revTPSS, from the elastic constants"], "in_general": "The elastic constants, from strained cells in the ground state's own method, give the speeds and the Debye temperature. Cahill's model gives the conductivity of a glass, and Slack's formula a rough one for the crystal, with no scattering calculated and the anharmonicity guessed from Poisson's ratio. In our test on 51 measured crystals, with r²SCAN's elastic constants, Slack's was typically off by a factor of 2.6, either way. The ground state's own program gives the stresses. Our own scripts fit the elastic constants to them, and apply the published formulas."}, "caution": "Some of these results are doubtful; see the notes after them.", "values": {"longitudinal_sound_speed_of_a_polycrystal_in_km/s": 6.07, "shear_sound_speed_of_a_polycrystal_in_km/s": 3.53, "Debye_mean_of_the_sound_speeds_in_km/s": 3.9, "highest_sound_speed_in_any_direction_in_km/s": 6.28, "lowest_sound_speed_in_any_direction_in_km/s": 3.16, "acoustic_impedance_of_a_polycrystal_in_MRayl": 39.6, "Debye_temperature_from_the_elastic_constants_in_K": 476, "least_lattice_thermal_conductivity_at_300_K_by_Cahill's_model_in_W/(m_K)": 1.05, "lattice_thermal_conductivity_at_300_K_by_Slack's_formula_in_W/(m_K)": null}, "structure": {"origin_choice": 2, "cell": {"a": 10.159}, "sites": [["K", "8a", 0.125, 0.125, 0.125], ["Os", "16d", 0.5, 0.5, 0.5], ["O", "48f", 0.4347, 0.125, 0.125]], "relaxed_in": "revTPSS", "starting_structure": "a measured one from the Crystallography Open Database"}, "notes_on_the_results": {"notes": ["Sound, from the elastic constants by VASP's revTPSS: in a polycrystal 6.07 km/s lengthwise and 3.53 in shear, from a bulk modulus of 132 GPa, a shear modulus of 81.3 GPa and a density of 6.53 g/cm³. Its acoustic impedance is 39.6 MRayl.", "The three waves' speeds in km/s are 5.79, 3.80 and 3.80 along a. Over all directions they range from 3.16 to 6.28.", "Debye temperature: 476 K, from a mean speed of 3.90 km/s, which is over the single crystal's directions and weights the slowest waves most.", "Cahill's model gives 1.05 W/(m K) at 300 K for the conductivity that its lattice would have as a glass, which is roughly the least that it could have.", "In revTPSS it is a metal, whose electrons carry and scatter heat, so Slack's estimate is left out.", "A strain moves atoms by up to 0.09 Å, so a constant may depend on the strain's size."]}, "run_times": {"this_calculation": ["The learned potential PET-OMat, finite-difference Hessian to precondition DFT's relaxation, 3 runs (18 atoms): 10 to 11 s each on 4 vCPUs, summing to 32 s.", "VASP, revTPSS relaxation in a fixed cell for the elastic constants, 2 runs (18 atoms, 8×8×8 k-mesh): 20 min (5 steps) and 34 min (8 steps) on 32 vCPUs.", "VASP, revTPSS relaxation in a fixed cell for the elastic constants (18 atoms, 8×8×8 k-mesh, 2 steps): 5.1 min on 16 vCPUs (AMD EPYC).", "VASP, revTPSS single point for the elastic constants (18 atoms, 8×8×8 k-mesh): 3.0 min on 16 vCPUs (AMD EPYC).", "Together these used 31 vCPU-hours."]}}